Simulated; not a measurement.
{"formula": "Sc6MgIr5", "space_group": "Immm", "property": "Mössbauer parameters", "of": {"nucleus": "193Ir"}, "method": {"name": "r²SCAN", "program": "dft", "known_error": "These runs use's own PAW data, which differ from the ground state's."}, "notes": ["Spin–orbit coupling is left out, which can move the gradients at and beside Ir. In our tests it moved some heavy elements' by next to nothing, and Bi's in Bi₂Se₃ by over half."], "values": {"sites": {"Ir1": {"isomer_shift_mm_per_s": 1.49, "quadrupole_splitting_mm_per_s": -2.42, "Vzz_1e21_V_per_m2": -15.5, "asymmetry": 0.28, "Vzz_axis": "along b"}, "Ir2": {"isomer_shift_mm_per_s": 1.48, "quadrupole_splitting_mm_per_s": 0.81, "Vzz_1e21_V_per_m2": 5.21, "asymmetry": 0.23, "Vzz_axis": "along b"}, "Ir3": {"isomer_shift_mm_per_s": 1.15, "quadrupole_splitting_mm_per_s": 0.17, "Vzz_1e21_V_per_m2": 1.1, "asymmetry": 0.09, "Vzz_axis": "along b"}}, "mean_isomer_shift_mm_per_s": 1.35}, "structure": {"cell": {"a": 4.6, "b": 6.447, "c": 13.86}, "sites": [["Sc", "4g", 0, 0.261, 0], ["Sc", "8l", 0, 0.2447, 0.3288], ["Mg", "2b", 0, 0.5, 0.5], ["Ir", "2c", 0.5, 0.5, 0], ["Ir", "4i", 0, 0, 0.1624], ["Ir", "4j", 0.5, 0, 0.333]], "relaxed_in": "r²SCAN", "starting_structure": "a calculated one from the Alexandria database"}, "ground_state": {"method": "r²SCAN", "program": "dft", "energy_above_hull_meV_per_atom": 15, "magnetic_order": "none"}, "notes_on_the_results": {"notes": ["The parameters are for atoms at rest. Velocities are for the γ ray of 73 keV. The splitting has the sign of eQVzz, for the ground level's tabulated quadrupole moment Q of +751 mb (Stone, IAEA, INDC(NDS)-0833, 2021). A site's number counts its element's sites in the structure's order.", "By Löwdin's projections in the DFT code, Ir1's d orbitals hold 8.13 electrons, and dxy + dx²−y² − (dxz + dyz)/2 − dz² is −0.04, with z along the axis of Vzz; Ir2's d orbitals hold 8.14 electrons, and dxy + dx²−y² − (dxz + dyz)/2 − dz² is +0.05, with z along the axis of Vzz; Ir3's d orbitals hold 8.14 electrons, and dxy + dx²−y² − (dxz + dyz)/2 − dz² is +0.03, with z along the axis of Vzz. These counts move charge from anions to cations, so they compare only between sites with like neighbours, and to about 0.03 electron. A positive imbalance makes Vzz more positive, but uneven p orbitals, which aren't counted, often outweigh it.", "The isomer shift is against Ir metal, from the density at the nucleus by a straight line that is fitted to the measured shifts of 7 sites. So few sites make the known error itself unsure, and five of them are complex ions, which we calculated in salts of our own choice."]}, "run_times": {"this_property": ["r²SCAN single point with electric field gradients (12 atoms, 960 k-points): 2.5 min on 4 vCPUs (Intel Xeon).", "r²SCAN single point with electric field gradients on a coarser k-mesh as a check (12 atoms, 480 k-points): 75 s on 4 vCPUs (Intel Xeon).", "r²SCAN single point (12 atoms, 480 k-points): 12 s on 16 vCPUs (AMD EPYC).", "Together these used 18 vCPU-minutes."]}}